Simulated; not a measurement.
{"material": "amorphous SiO₂/largely crystalline HfO₂ with an oxide layer of 50% Eu and 50% Rb", "family": "dipole layers between amorphous silica and largely crystalline hafnia", "design": {"dopant": "Eu", "codopant": "Rb", "share": 50}, "added_cations_1e14_per_cm2": {"Eu": 3.63, "Rb": 3.63}, "method": "Learned potentials made this structure. NEP89 quenched the two films, and PET-MAD relaxed them, and then, with every mass set to 25 u, melted the middle of the stack at 5000 K, held it at 3200 K for 4.5 ps, cooled it to 1400 K in 9 ps and then to 100 K, and relaxed it. r²SCAN in VASP at 420 eV (PAW, Γ point, dipole correction) then relaxed it for up to 12 steps, towards 0.12 eV/Å. Atoms tagged 0 stayed where the potentials put them, and those tagged 2 moved as one body. A threshold shift is the vacuum step of a blank, which is the same stack with a layer of HfO₂, less this stack's. The learned potential is poor for open 4f shells, so it melted Y in place of Eu, and only the DFT relaxation tells the two apart. There Eu is trivalent, with its 4f electrons held in the core, so their levels are left out of the gap. Our DFT code has no PAW file of Eu, Gd or Yb with 4f in the core, so VASP calculated these cells. The undoped ones are our DFT code's.", "check_against_measurements": "This method missed its check: for six elements, differences between mean shifts were 0.32 V off, where 0.25 was allowed and predicting no change gives 0.44. That supports a large change's direction, and not its size. The other quantities are unchecked. No measured shift was compared for Eu. No measured shift was compared for Rb.", "limits": "There is no silicon channel, gate metal or fixed charge, and the layer was put at the interface by hand. The potentials have no explicit long-range electrostatics. PET-MAD's energies favour large dipoles more than r²SCAN's do, so it probably exaggerates differences between layers. The slab's free faces can set its gap. The melt's height is fixed by an assumed volume for each oxide, which the added thickness mostly repeats.", "note": "This is one small glass. Its step scatters from glass to glass by 0.6 to 1.2 V, depending on the layer, so only the mean of many is a prediction. A state's shares are of its weight inside VASP's PAW spheres, and another division would give other shares.", "zero_of_the_shifts": "The blank only adds HfO₂ to HfO₂, which should shift nothing, yet its vacuum step lies 0.26 ± 0.05 V from that of the stack with no layer, for an unknown cause. So the zero of these shifts is unsure by about that much, and those from the blank were mostly more negative than the measured ones.", "threshold_shift_of_all_cells_V": {"mean": -1.35, "standard_error": 0.097, "cells": 124, "mean_from_the_stack_with_no_layer": -1.085}, "r2SCAN": {"vacuum_step_hafnia_less_silica_eV": 0.599, "slab_gap_eV": 3.658, "highest_filled_state_shares": {"Si": 0.0, "O": 0.95, "Hf": 0.05, "Eu": 0.0, "Rb": 0.0}, "lowest_empty_state_shares": {"Si": 0.43, "O": 0.54, "Hf": 0.01, "Eu": 0.02, "Rb": 0.01}, "threshold_shift_V": -2.574, "largest_force_left_eV_per_angstrom": 0.189, "dopants": {"Eu": {"effective_coordination_number": 5.19, "oxygen_bond_angstrom": 2.295, "share_of_its_oxygens_on_Si": 0.33, "share_of_its_oxygens_on_Hf": 0.67}, "Rb": {"effective_coordination_number": 6.7, "oxygen_bond_angstrom": 2.9, "share_of_its_oxygens_on_Si": 0.56, "share_of_its_oxygens_on_Hf": 0.52}}, "Si_O_Si_bridges": 44, "oxygens_on_one_Si": 8, "O_O_bonds": 0}, "structure_from_the_learned_potentials": {"cell_angstrom": [10.5, 10.5, 29.0], "elements": "Si Si O O O Si O Si Si O O Si O O Si O O O O O O Si O O Si Si Si Si O O O Si O O O O Si O Si O O O O O Si O O O Si O O Si O Si O O Si O O O Si O Si O O O O O Si O Si O O O O Hf O Hf O Hf O O Hf O Hf Hf O O Hf O O O Hf O Hf O Hf O O O Hf O Hf O Hf Hf O Hf O O O O O O O O O O O O Hf O O O O Hf Hf O O Hf O O O Hf Hf Hf O Hf O O Hf O O O Eu Rb O Eu O Rb O O O O Rb O Eu Eu Rb O", "tags": "0110110001000111101101101011110110011101111111001001001110100000110001002121111122221222211212122111112211122121112121212212121212222122211122111111111111111111", "positions_angstrom": [[5.265, 9.789, 6.107], [7.641, 5.724, 9.226], [3.074, 6.971, 11.88], [4.364, 3.748, 6.512], [8.617, 4.953, 10.272], [0.996, 3.953, 12.895], [2.082, 4.79, 7.163], [4.171, 7.804, 8.12], [0.012, 1.104, 6.834], [3.508, 9.657, 11.807], [4.382, 6.175, 7.84], [0.307, 8.926, 5.842], [2.952, 1.602, 7.317], [9.03, 0.884, 11.679], [8.654, 8.572, 14.122], [6.465, 0.656, 12.275], [6.593, 5.504, 12.34], [5.263, 8.869, 7.485], [7.643, 3.004, 12.768], [7.25, 9.283, 14.479], [6.665, 4.502, 8.633], [3.15, 8.181, 10.948], [1.805, 2.936, 9.038], [0.81, 10.486, 5.946], [10.166, 10.367, 12.301], [8.231, 9.89, 6.079], [0.268, 7.992, 10.484], [7.014, 7.018, 11.921], [0.941, 2.576, 13.74], [1.149, 0.501, 12.022], [0.596, 0.721, 8.332], [6.655, 4.2, 13.303], [7.171, 4.646, 14.726], [3.448, 6.298, 5.471], [4.139, 8.991, 5.181], [8.32, 7.477, 12.879], [2.686, 0.542, 11.5], [7.137, 2.339, 10.324], [2.056, 1.378, 8.65], [0.3, 6.38, 10.536], [9.47, 8.39, 9.577], [9.3, 7.786, 15.381], [7.084, 6.894, 10.244], [2.649, 4.151, 12.518], [10.229, 4.887, 10.241], [3.542, 1.778, 12.149], [1.498, 8.148, 5.051], [10.365, 4.466, 8.639], [7.579, 1.698, 11.797], [6.758, 9.815, 5.421], [2.825, 8.132, 7.262], [6.021, 3.284, 9.589], [8.307, 6.558, 7.932], [2.994, 7.885, 5.654], [4.208, 8.158, 9.672], [2.795, 0.678, 9.878], [3.983, 3.375, 12.04], [8.932, 0.849, 6.471], [10.343, 8.831, 11.795], [9.318, 9.075, 5.153], [3.603, 5.219, 6.732], [0.397, 2.699, 6.724], [4.455, 2.186, 7.119], [5.073, 0.924, 6.282], [4.837, 3.695, 10.681], [0.3, 3.899, 11.378], [5.297, 2.321, 8.518], [10.45, 8.149, 7.261], [1.056, 3.74, 7.832], [5.976, 8.206, 12.117], [9.045, 8.014, 8.09], [8.076, 9.159, 7.512], [2.11, 5.665, 23.889], [2.332, 7.172, 19.686], [9.106, 5.665, 23.886], [8.953, 7.839, 17.622], [5.16, 2.892, 16.612], [5.349, 3.196, 18.531], [1.738, 8.533, 10.11], [7.384, 10.392, 19.629], [9.099, 2.856, 23.945], [2.104, 0.414, 23.895], [0.357, 1.706, 23.523], [0.36, 0.453, 21.939], [0.111, 0.475, 19.718], [9.112, 9.544, 22.425], [9.11, 0.416, 23.897], [0.356, 3.179, 22.137], [3.858, 6.955, 23.521], [8.761, 1.325, 19.134], [5.485, 4.43, 20.357], [5.607, 8.105, 23.948], [7.289, 5.694, 19.762], [5.603, 0.414, 23.881], [3.949, 5.941, 19.872], [7.365, 0.448, 21.939], [2.108, 4.292, 22.418], [8.228, 6.12, 17.138], [2.083, 4.642, 20.291], [8.845, 6.991, 19.574], [3.674, 9.721, 15.969], [4.995, 0.546, 14.911], [9.103, 4.29, 22.419], [7.344, 5.701, 21.939], [0.312, 6.038, 19.765], [4.064, 0.398, 19.754], [9.164, 9.65, 20.363], [5.6, 4.295, 22.422], [2.11, 2.857, 23.946], [7.63, 9.296, 17.992], [2.108, 8.107, 23.947], [0.464, 4.805, 18.22], [3.74, 9.951, 18.021], [5.575, 9.653, 20.346], [7.362, 8.425, 22.136], [2.098, 10.014, 20.153], [5.603, 5.663, 23.9], [9.192, 4.59, 20.305], [3.846, 0.446, 21.934], [0.709, 2.245, 19.032], [5.608, 9.536, 22.418], [5.6, 2.855, 23.946], [5.672, 6.802, 19.337], [3.859, 8.421, 22.128], [7.161, 4.101, 18.482], [3.852, 1.706, 23.515], [2.108, 3.567, 18.442], [3.855, 3.169, 22.12], [5.933, 1.32, 19.077], [7.357, 6.954, 23.523], [0.36, 8.425, 22.126], [0.362, 5.702, 21.934], [7.35, 3.175, 22.127], [1.911, 8.695, 18.36], [0.36, 6.959, 23.517], [2.109, 9.543, 22.42], [3.862, 5.698, 21.937], [5.582, 9.662, 13.464], [3.536, 2.262, 19.219], [4.446, 8.504, 14.617], [7.353, 1.708, 23.517], [9.113, 8.105, 23.949], [3.85, 4.762, 18.249], [0.33, 7.435, 18.186], [3.815, 2.382, 15.102], [5.466, 6.331, 16.29], [5.069, 3.575, 13.303], [9.243, 3.328, 18.464], [2.385, 0.516, 15.323], [7.353, 1.127, 16.132], [0.283, 5.083, 13.794], [0.445, 10.074, 17.981], [9.668, 9.943, 13.823], [2.517, 8.205, 16.567], [6.499, 9.876, 9.771], [9.489, 3.124, 16.269], [9.169, 5.121, 15.38], [0.608, 1.757, 15.661], [1.687, 7.411, 14.076], [2.154, 3.01, 16.488]]}, "structure_after_r2SCAN": {"cell_angstrom": [10.5, 10.5, 29.0], "elements": "Si Si O O O Si O Si Si O O Si O O Si O O O O O O Si O O Si Si Si Si O O O Si O O O O Si O Si O O O O O Si O O O Si O O Si O Si O O Si O O O Si O Si O O O O O Si O Si O O O O Hf O Hf O Hf O O Hf O Hf Hf O O Hf O O O Hf O Hf O Hf O O O Hf O Hf O Hf Hf O Hf O O O O O O O O O O O O Hf O O O O Hf Hf O O Hf O O O Hf Hf Hf O Hf O O Hf O O O Eu Rb O Eu O Rb O O O O Rb O Eu Eu Rb O", "tags": "0110110001000111101101101011110110011101111111001001001110100000110001002121111122221222211212122111112211122121112121212212121212222122211122111111111111111111", "positions_angstrom": [[5.265, 9.789, 6.107], [7.618, 5.738, 9.213], [3.065, 6.932, 11.819], [4.364, 3.748, 6.512], [8.602, 4.991, 10.261], [0.897, 3.904, 12.886], [2.082, 4.79, 7.163], [4.171, 7.804, 8.12], [0.012, 1.104, 6.834], [3.46, 9.664, 11.81], [4.382, 6.175, 7.84], [0.307, 8.926, 5.842], [2.952, 1.602, 7.317], [8.953, 0.886, 11.644], [8.441, 8.642, 14.065], [6.368, 0.674, 12.222], [6.544, 5.504, 12.205], [5.263, 8.869, 7.485], [7.585, 3.007, 12.774], [7.048, 9.385, 14.351], [6.665, 4.502, 8.633], [3.139, 8.185, 10.938], [1.813, 2.936, 9.034], [0.81, 10.486, 5.946], [10.095, 10.381, 12.278], [8.231, 9.89, 6.079], [0.249, 8.001, 10.493], [6.896, 7.052, 11.846], [0.87, 2.518, 13.695], [1.079, 0.496, 11.941], [0.596, 0.721, 8.332], [6.598, 4.244, 13.24], [7.104, 4.777, 14.631], [3.448, 6.298, 5.471], [4.139, 8.991, 5.181], [8.185, 7.566, 12.791], [2.628, 0.546, 11.474], [7.1, 2.379, 10.327], [2.056, 1.378, 8.65], [0.291, 6.389, 10.53], [9.467, 8.406, 9.57], [8.998, 7.838, 15.347], [7.033, 6.936, 10.171], [2.585, 4.121, 12.57], [10.21, 4.898, 10.234], [3.465, 1.813, 12.078], [1.498, 8.148, 5.051], [10.365, 4.466, 8.639], [7.503, 1.71, 11.797], [6.758, 9.815, 5.421], [2.825, 8.132, 7.262], [5.988, 3.309, 9.585], [8.307, 6.558, 7.932], [2.994, 7.885, 5.654], [4.182, 8.194, 9.656], [2.792, 0.649, 9.854], [3.932, 3.417, 11.985], [8.932, 0.849, 6.471], [10.304, 8.834, 11.8], [9.318, 9.075, 5.153], [3.603, 5.219, 6.732], [0.397, 2.699, 6.724], [4.455, 2.186, 7.119], [5.073, 0.924, 6.282], [4.747, 3.73, 10.6], [0.272, 3.88, 11.34], [5.297, 2.321, 8.518], [10.45, 8.149, 7.261], [1.056, 3.74, 7.832], [5.823, 8.214, 12.012], [9.045, 8.014, 8.09], [8.076, 9.159, 7.512], [1.583, 5.85, 23.506], [1.853, 7.329, 19.341], [8.579, 5.85, 23.503], [8.378, 8.003, 17.513], [4.63, 3.058, 16.265], [4.78, 3.328, 18.182], [1.717, 8.549, 10.122], [6.844, 10.564, 19.306], [8.572, 3.04, 23.562], [1.578, 0.599, 23.512], [-0.17, 1.891, 23.14], [-0.166, 0.638, 21.557], [-0.385, 0.606, 19.379], [8.586, 9.728, 22.043], [8.584, 0.601, 23.514], [-0.171, 3.364, 21.754], [3.331, 7.139, 23.139], [8.268, 1.392, 18.734], [4.959, 4.617, 19.978], [5.08, 8.289, 23.566], [6.78, 5.841, 19.325], [5.076, 0.599, 23.499], [3.46, 6.092, 19.495], [6.839, 0.632, 21.556], [1.582, 4.477, 22.035], [7.663, 6.239, 17.15], [1.519, 4.827, 19.927], [8.331, 7.198, 19.399], [3.363, 9.679, 15.751], [4.608, 0.532, 14.677], [8.576, 4.475, 22.037], [6.817, 5.886, 21.556], [-0.194, 6.192, 19.434], [3.552, 0.572, 19.431], [8.652, 9.805, 19.98], [5.074, 4.479, 22.039], [1.583, 3.041, 23.563], [7.059, 9.476, 17.672], [1.581, 8.292, 23.565], [-0.044, 4.998, 17.778], [3.236, 10.098, 17.724], [5.046, 9.819, 19.989], [6.835, 8.61, 21.754], [1.567, 10.154, 19.798], [5.076, 5.847, 23.517], [8.688, 4.789, 19.93], [3.319, 0.63, 21.551], [0.19, 2.418, 18.868], [5.082, 9.721, 22.036], [5.074, 3.04, 23.563], [5.157, 6.943, 18.917], [3.332, 8.606, 21.746], [6.597, 4.153, 18.161], [3.326, 1.89, 23.132], [1.572, 3.69, 18.16], [3.328, 3.354, 21.738], [5.393, 1.468, 18.732], [6.83, 7.139, 23.141], [-0.166, 8.61, 21.744], [-0.165, 5.887, 21.552], [6.824, 3.36, 21.744], [1.446, 8.833, 18.047], [-0.166, 7.143, 23.134], [1.583, 9.727, 22.037], [3.335, 5.883, 21.555], [5.354, 9.669, 13.362], [3.014, 2.428, 18.942], [4.282, 8.454, 14.486], [6.826, 1.893, 23.135], [8.586, 8.289, 23.566], [3.284, 4.884, 17.901], [-0.206, 7.691, 17.979], [3.21, 2.346, 14.777], [5.029, 6.172, 15.925], [5.036, 3.615, 13.195], [8.698, 3.418, 18.167], [2.007, 0.338, 15.006], [6.869, 1.42, 15.84], [0.193, 5.067, 13.742], [0.058, 10.34, 17.55], [9.532, 9.97, 13.786], [2.171, 8.189, 16.351], [6.496, 9.915, 9.757], [9.161, 3.092, 15.996], [9.125, 5.234, 15.424], [0.135, 1.428, 15.666], [1.487, 7.411, 13.887], [1.668, 2.82, 16.362]]}, "run_times": ["melt and quench of 2 cells with the learned potential PET-MAD, 64 runs (160 atoms): 1,997 to 6,272 s each on 4 vCPUs (AMD EPYC, Intel Xeon).", "r²SCAN relaxation in VASP, 124 runs (160 atoms): 859 to 5,820 s each on 16 vCPUs (AMD EPYC, Intel Xeon).", "HSE06 single point in VASP, 4 runs (160 atoms): 1,174 to 1,704 s each on 16 vCPUs (AMD EPYC).", "r²SCAN relaxation in VASP, with no result as it passed its time limit: 24,004 s on 16 vCPUs (AMD EPYC)."]}